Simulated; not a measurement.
{"formula": "Sc2Mg2InGa", "space_group": "P-6m2", "property": "magnetic ground state among collinear orders", "method": {"name": "r²SCAN", "program": "dft", "known_error": "On metals with no moment on V to Ni or in an f shell in our tests, it told rightly whether a magnet has a net moment or is an antiferromagnet in 4 of 7, gave moments to 7 of 18 that have no magnetic order, and made weak magnets' moments several times too large. Its competing phases and elements may have used any of our builds. Put on one zero, their energies agreed within 0.13 meV per atom in nine of ten, but about one magnetic run in fifty ended in another state."}, "notes": ["The moments are spins alone, and a site's is that within a sphere whose radius is about 0.4 of its atom's shortest bond."], "caution": "Some of these results are doubtful; see the notes after them.", "values": {"magnetic_order": "ferromagnetic", "kind_of_order_is_decided_in_this_method": false, "net_moment_μB_per_formula_unit": 0.2, "magnetisation_T": 0.019, "site_moments_μB": {"Sc": 0.07}, "spin_polarisation_at_fermi_level_percent": -22, "list_of_orders": [{"order": "parallel spins", "energy_meV_per_magnetic_atom": -3.8}, {"order": "no moments", "energy_meV_per_magnetic_atom": 0}]}, "structure": {"cell": {"a": 4.715, "c": 6.527}, "sites": [["Sc", "2g", 0, 0, 0.2449], ["Mg", "1c", "1/3", "2/3", 0], ["Mg", "1f", "2/3", "1/3", 0.5], ["In", "1d", "1/3", "2/3", 0.5], ["Ga", "1e", "2/3", "1/3", 0]], "relaxed_in": "r²SCAN", "starting_structure": "a calculated one from the Open Quantum Materials Database"}, "ground_state": {"method": "r²SCAN", "program": "dft", "energy_above_hull_meV_per_atom": 47}, "notes_on_the_results": {"notes": ["By their coarse meshes of k-points, the list's energies can be several meV off.", "The polarisation is averaged over about 0.1 eV, and is negative since it favours the minority spin.", "The magnetic order is undecided, since the lowest states are too close to rank with confidence. The values are for one of them. DFT often gives a metal weak moments that the real one lacks, so this one's may not be real.", "No state is clearly lower than this one, of those found from eight collinear starts. The list's distances and energies, per Sc, are from rougher runs with fewer k-points, on the structure relaxed from parallel spins. With the two compared states relaxed and with the full k-points, the best other state lies 0.5 meV per Sc higher. One rougher run, whose opposed spins are slight within the atomic spheres, ended 1.7 meV per Sc above parallel spins, and isn't counted among the other states."]}}